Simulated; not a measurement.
{"formula": "Na2AuSbCl6", "space_group": "P1", "property": "relaxed structure and formation energy", "method": {"name": "r²SCAN+rVV10", "program": "our DFT code"}, "notes": ["The values with spin–orbit coupling rest on a further run, with no atom moved. All the others leave it out. In our tests on six compounds, our DFT code and VASP differed by 0.01 eV per atom on average in the coupling's effect on the formation energy.", "The hull is built from a list of measured and predicted phases of these elements, in the same method. Most of those were relaxed by a learned potential and then loosely by DFT, which in a few left the potential's cell as it was.", "In our tests the cohesive energies of 22 transition metals missed by 0.4 eV per atom on average, and a compound carries its elements' errors in proportion.", "A label such as Na1 counts that element's sites, in the structure's order.", "The formation energy is relative to bcc Na, fcc Au, rhombohedral Sb and Cl₂ molecules.", "Our list of phases has no other structure of this formula, so none was compared.", "In our tests on compounds of Rh, Ir, Pd, Pt or Au with oxygen or a halogen, the gap in r²SCAN+rVV10 was typically 30 to 50% narrower than HSE06's, which may itself be too wide.", "With spin–orbit coupling a gap in r²SCAN+rVV10 is usually too narrow, so it needn't be nearer the real one than the gap without."], "values": {"formation_energy_eV_per_atom": -1.301, "energy_above_hull_meV_per_atom": 68, "cohesive_energy_eV_per_atom": 2.98, "band_gap_eV": 3.33, "gap_is_direct": false, "least_direct_gap_eV": 3.44, "density_g_per_cm3": 3.66, "volume_Å3_per_atom": 26.17, "magnetic_order": "none", "formation_energy_with_spin_orbit_eV_per_atom": -1.29, "band_gap_with_spin_orbit_eV": 3.0, "least_direct_gap_with_spin_orbit_eV": 3.1, "dimensions_of_bonding": 3, "is_polar": true, "nearest_neighbours_Å": {"Au–Cl": 2.29, "Sb–Cl": 2.47, "Na–Cl": 2.72}, "neighbours": {"Na1": "6 Cl at 2.72 to 2.92 Å [NaCl₆ octahedron, angles 76 to 102°]", "Na2": "6 Cl at 2.74 to 2.82 Å [NaCl₆ octahedron, angles 83 to 100°]", "Au": "3 Cl (2 at 2.29 and 1 at 3.28 Å, the nearest two 171° apart) [AuCl₃, flat, with angles of 90, 99 and 171°; 1 more Cl at 3.39 Å]", "Sb": "6 Cl at 2.47 to 3.11 Å", "Cl1": "1 Sb at 2.63 Å, 2 Na at 2.76 and 2.91 Å and 1 Au at 3.28 Å", "Cl2, Cl4 and Cl6": "1 Sb at 2.47 to 2.65 Å and 2 Na at 2.72 to 2.89 Å", "Cl3 and Cl5": "1 Au at 2.29 Å, 2 Na at 2.74 to 2.92 Å and 1 Sb at 2.92 to 3.11 Å"}, "shortest_distances_of_other_pairs_Å": {"Au–Sb": 3.52, "Na–Au": 3.55, "Na–Sb": 3.79}, "lowest_mixture_of_other_formulas": [{"formula": "SbCl3", "space_group": "Pnma", "share_of_atoms": 0.4, "formation_energy_eV_per_atom": -1.099, "structure_is_from": "the Materials Project"}, {"formula": "NaCl", "space_group": "Fm-3m", "share_of_atoms": 0.333, "formation_energy_eV_per_atom": -2.147, "structure_is_from": "the Materials Project"}, {"formula": "NaAuCl4", "space_group": "P2_1/c", "share_of_atoms": 0.2, "formation_energy_eV_per_atom": -1.067, "structure_is_from": "Alexandria"}, {"formula": "Au", "share_of_atoms": 0.067}], "energy_above_that_mixture_meV_per_atom": 68}, "structure": {"cell": {"a": 6.779, "b": 6.949, "c": 7.496, "alpha": 116.33, "beta": 88.87, "gamma": 120.83}, "sites": [["Na", "1a", 0, 0, 0], ["Na", "1a", 0.4943, 0.0282, 0.5429], ["Au", "1a", 0.608, 0.3977, 0.2826], ["Sb", "1a", 0.2042, 0.3932, 0.5858], ["Cl", "1a", 0.0908, 0.9218, 0.3314], ["Cl", "1a", 0.289, 0.8617, 0.809], ["Cl", "1a", 0.3847, 0.5475, 0.2557], ["Cl", "1a", 0.5654, 0.5063, 0.8025], ["Cl", "1a", 0.7737, 0.1846, 0.2922], ["Cl", "1a", 0.9379, 0.2326, 0.7874]], "relaxed_in": "r²SCAN+rVV10", "before_relaxation": {"source": "a calculated one from the Alexandria database", "space_group": "P1", "cell": {"a": 7.042, "b": 7.106, "c": 7.73, "alpha": 115.3, "beta": 90.5, "gamma": 119.63}, "sites": [["Na", "1a", 0, 0, 0], ["Na", "1a", 0.4964, 0.0428, 0.5504], ["Au", "1a", 0.6075, 0.393, 0.2897], ["Sb", "1a", 0.1917, 0.4017, 0.5902], ["Cl", "1a", 0.1022, 0.9549, 0.3439], ["Cl", "1a", 0.2721, 0.8598, 0.7963], ["Cl", "1a", 0.388, 0.5482, 0.2843], ["Cl", "1a", 0.5499, 0.5157, 0.7995], ["Cl", "1a", 0.7749, 0.1849, 0.2915], ["Cl", "1a", 0.9403, 0.2426, 0.7886]]}}, "notes_on_the_results": {"notes": ["DFT reaches this structure both by itself and after a learned potential has taken the relaxation's first steps. No distortion of lower symmetry was looked for, except any that an order of spins or orbitals brings, so the crystal may be unstable against one.", "Through its 6 Cl, Na1 shares a face with 1 Sb, and corners with 6 Na (Na–Cl–Na 120 to 145°), 3 Au and 3 Sb. Through its 6 Cl, Na2 shares edges with 3 Sb, and corners with 6 Na (Na–Cl–Na 120 to 145°) and 3 Au. Through its 3 Cl, Au shares corners with 6 Na and 3 Sb. Through its 6 Cl, Sb shares a face with 1 Na, edges with 3 Na, and corners with 3 Na and 3 Au.", "No moments survive from a start with parallel spins.", "The band gap is indirect, from a point near k = (0.16, −0.49, 0.71) to the zone-boundary point k = (0, 0.5, −0.5). The least direct gap lies at a point near k = (0.01, −0.45, 0.55). Here k is in the reciprocal axes of the conventional cell."], "on_the_method": {"known_error": "On compounds with a large volume per atom in our tests, it missed measured formation enthalpies by 0.06 eV per atom and volumes by 1.7% on average. Its competing phases and elements may have used any of our builds. Put on one zero, their energies agreed within 0.13 meV per atom in nine of ten, but about one magnetic run in fifty ended in another state."}}, "run_times": {"relaxation_and_ground_state": ["The learned potential PET-MAD, first guess at the structure, which DFT may not use (10 atoms): 15 s on 4 vCPUs (AMD EPYC).", "Our DFT code, r²SCAN+rVV10 single point, 3 runs (10 atoms): from 8 s (48 k-points, spin-polarised) to 17 s (168 k-points) on 16 vCPUs (Intel Xeon), summing to 35 s.", "Our DFT code, r²SCAN+rVV10 single point (10 atoms, 3×3×3 k-mesh): 12 s on 4 vCPUs (Intel Xeon).", "Our DFT code, r²SCAN+rVV10 relaxation, 2 runs (10 atoms): 19 s (3×3×3 k-mesh, 7 steps) and 36 s (48 k-points, 9 steps) on 16 vCPUs (Intel Xeon).", "Our DFT code, r²SCAN+rVV10 single point with band energies, 3 runs (10 atoms, 48 k-points): from 9 s (bands at 45 k-points) to 22 s (bands at 75 k-points) on 16 vCPUs (Intel Xeon), summing to 45 s.", "Our DFT code, r²SCAN+rVV10+SOC single point with band energies, 2 runs (10 atoms, 3×3×3 k-mesh): 11 s (bands at 14 k-points) and 19 s (with a search for the band edges over many further k-points) on 16 vCPUs (Intel Xeon).", "Together these used 46 vCPU-minutes."]}}